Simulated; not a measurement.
{"formula": "Cs2PdSe8", "space_group": "I4_1/acd", "property": "relaxed structure and ground state", "method": {"name": "r²SCAN", "program": "VASP 6.6.1", "in_general": "The crystal is relaxed with density functional theory in VASP, a plane-wave PAW code, using r²SCAN, a meta-GGA functional, with spin. DFT starts from a learned potential's guess (PET-MAD or PET-OMat) where that lies near the starting structure, and from the starting structure too where the guess goes far. A few collinear magnetic orders are tried wherever a moment survives, and the relaxation keeps the starting symmetry unless such an order lowers it. All this is at 0 K, for perfectly ordered crystals, without zero-point energy, spin–orbit coupling, a Hubbard U or long-range dispersion forces. VASP gives the energies, forces and stresses, and our own optimiser moves the atoms and the cell, with the stress corrected for the finite cutoff."}, "values": {"volume_Å3_per_atom": 34.68, "density_g_per_cm3": 4.37, "formation_energy_eV_per_atom": -0.591, "cohesive_energy_eV_per_atom": 2.93, "band_gap_eV": 1.43, "least_direct_gap_eV": 1.43, "magnetic_order": "none"}, "structure": {"origin_choice": 2, "cell": {"a": 15.228, "c": 13.159}, "sites": [["Cs", "16f", 0.1168, 0.3668, 0.125], ["Pd", "8a", 0, 0.25, 0.375], ["Se", "32g", 0.029, 0.0918, 0.8836], ["Se", "32g", 0.0926, 0.0047, 0.3404]], "relaxed_in": "r²SCAN", "starting_structure": "a calculated one from the Materials Project", "before_relaxation": {"space_group": "I4_1/acd", "origin_choice": 2, "cell": {"a": 15.221, "c": 13.165}, "sites": [["Cs", "16f", 0.1156, 0.3656, 0.125], ["Pd", "8a", 0, 0.25, 0.375], ["Se", "32g", 0.0289, 0.0917, 0.8841], ["Se", "32g", 0.0928, 0.0047, 0.3404]]}}, "notes_on_the_results": {"notes": ["Relaxed Cs₂PdSe₈: space group I4_1/acd, 44 atoms in the primitive cell, 34.68 Å³ per atom, 4.37 g/cm³", "Neighbours: Cs has 10 Se at 3.68 to 4.24 Å and 2 Pd at 4.14 Å [2 more Se at 4.69 Å]. Pd has 4 Se at 2.45 Å [PdSe₄ square]. Se1 has 1 Se at 2.35 Å, 1 Pd at 2.45 Å (Se–Se–Pd 114°) and 3 Cs (1 at 3.68, 1 at 3.71 and 1 at 3.93 Å). Se2 has 2 Se at 2.35 and 2.38 Å (106° apart) and 2 Cs at 3.85 and 4.24 Å.", "Formation energy: −0.591 eV per atom, from bcc Cs (space group Im-3m), fcc Pd (space group Fm-3m, ferromagnetic in r²SCAN, unlike the real metal; the moments lower it by about 10 meV per atom) and trigonal Se (space group P3_121).", "Magnetism: no moments survive from a start with parallel spins.", "Band gap (r²SCAN): 1.43 eV, direct, at the zone-boundary point k = (1, 0, 0). Here k is in the reciprocal axes of the conventional cell."]}, "run_times": {"this_calculation": ["The learned potential PET-MAD, first guess at the structure, which DFT may not use (44 atoms): 11 s on 4 vCPUs (Intel Xeon).", "VASP, r²SCAN single point (44 atoms, 4 k-points, spin-polarised, light settings): 33 min on 4 vCPUs (AMD EPYC).", "VASP, r²SCAN single point (44 atoms, 3×3×3 k-mesh): 18 min on 16 vCPUs (AMD EPYC).", "The learned potential PET-OMat, finite-difference Hessian to precondition DFT's relaxation (44 atoms): 11 s on 4 vCPUs (AMD EPYC).", "VASP, r²SCAN relaxation (44 atoms, 4 k-points, 5 steps): 38 min on 16 vCPUs (AMD EPYC).", "VASP, r²SCAN single point with band energies (44 atoms, 2×2×2 k-mesh, bands at 13 k-points): 30 min on 16 vCPUs (AMD EPYC).", "Together these used 25 vCPU-hours."]}}